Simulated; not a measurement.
{"formula": "Y3Co8Ni", "space_group": "R-3m", "property": "electric field gradients and quadrupole couplings", "method": {"name": "r²SCAN", "program": "our DFT code", "known_error": "In our tests on 74 crystals, none a known magnet or with a U, 83 quadrupole couplings lay typically 10% from the measured ones, but small ones can be far off, and in four salts with nearly degenerate d orbitals Fe's Mössbauer splittings were mostly 1.6 to 3 times too large."}, "notes": ["The gradients are for atoms at rest. Vzz is the tensor's principal value of largest size. A coupling is the size of eQVzz/h, for the isotope's tabulated quadrupole moment Q (Stone, IAEA, INDC(NDS)-0833, 2021). A site's number counts its element's sites in the structure's order.", "The gradient at Ni is less sure than the known error says. In our repeats of gradients over 0.3 × 10²¹ V/m² that passed our other checks, our DFT code's and VASP's sizes differed by over a quarter at 17 of 48 sites of Ni and 12 of 44 of Ir, against 4% of all others.", "The gradients are those of the magnetic state, whose order, uneven filling of the orbitals or slight distortion can give a site a gradient or an asymmetry that the structure's symmetry forbids. Where it makes a site's atoms differ, the largest is given. An NQR line leaves out the hyperfine field of that order, which would split it.", "The remaining notes are on the crystal's structure and ground state.", "r²SCAN puts the magnetic metals Cr, Fe and Co too low in energy beside many of their compounds, so one that has been made can seem unstable, most of all where that element is among its competing phases.", "r²SCAN can give a metal moments that are too large, or that the real one lacks, and can choose the wrong order."], "caution": "Some of these results are doubtful; see the notes after them.", "values": {"sites": {"Y1": {"Vzz_1e21_V_per_m2": 6.61, "asymmetry": 0.0}, "Y2": {"Vzz_1e21_V_per_m2": -1.42, "asymmetry": 0.0}, "Co1": {"Vzz_1e21_V_per_m2": -2.78, "asymmetry": 0.0, "Vzz_axis": "along c", "isotope": "59Co", "quadrupole_coupling_size_MHz": 28.3, "highest_NQR_line_MHz": 6.06}, "Co2": {"Vzz_1e21_V_per_m2": 3.3, "asymmetry": 0.29, "Vzz_axis": "at right angles to c", "isotope": "59Co", "quadrupole_coupling_size_MHz": 33.5, "highest_NQR_line_MHz": 7.13}, "Ni": {"Vzz_1e21_V_per_m2": -4.18, "asymmetry": 0.0, "isotope": "61Ni", "quadrupole_coupling_size_MHz": 16.4, "highest_NQR_line_MHz": 8.18}}}, "structure": {"cell": {"a": 5.005, "c": 24.398}, "sites": [["Y", "3a", 0, 0, 0], ["Y", "6c", 0, 0, 0.1407], ["Co", "6c", 0, 0, 0.3258], ["Co", "18h", 0.1587, 0.8413, 0.4127], ["Ni", "3b", 0, 0, 0.5]], "relaxed_in": "r²SCAN", "starting_structure": "a calculated one from the Open Quantum Materials Database"}, "ground_state": {"method": "r²SCAN", "program": "our DFT code", "energy_above_hull_meV_per_atom": 51, "magnetic_order": "ferromagnetic", "kind_of_order_is_decided_in_this_method": false}, "notes_on_the_results": {"notes": ["By Löwdin's projections, Co1's d orbitals hold 7.75 electrons, and dxy + dx²−y² − (dxz + dyz)/2 − dz² is +0.11, with z along the axis of Vzz; Co2's d orbitals hold 7.79 electrons, and dxy + dx²−y² − (dxz + dyz)/2 − dz² is −0.04, with z along the axis of Vzz. These counts move charge from anions to cations, so they compare only between sites with like neighbours, and to about 0.03 electron. A positive imbalance makes Vzz more positive, but uneven p orbitals, which aren't counted, often outweigh it.", "At Y1, Y2 and Ni, a coarser mesh of k-points may change the gradient by up to a quarter, or by 0.04 × 10²¹ V/m² where it is small.", "The remaining notes are on the crystal's structure and ground state.", "The magnetic order is undecided, since the lowest states are too close to rank with confidence."]}, "run_times": {"this_property": ["Our DFT code, r²SCAN single point with electric field gradients, 2 runs (12 atoms, spin-polarised): 35 s (500 k-points) and 73 s (1,323 k-points) on 16 vCPUs (AMD EPYC).", "Our DFT code, r²SCAN single point (12 atoms, 512 k-points, spin-polarised): 48 s on 16 vCPUs (AMD EPYC).", "Together these used 42 vCPU-minutes."]}}